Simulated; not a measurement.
{"material": "amorphous Al₆₄Sr₂₂Hf₇Si₇ oxide", "nominal_atomic_percent": {"Al": 26.02, "Hf": 2.85, "O": 59.35, "Si": 2.85, "Sr": 8.94}, "how_its_cells_were_made": "The learned potential PET-MAD-S 1.6 cooled 6 melts of about 100 atoms (starting temperature 3500 to 4000 K) at 76 to 88 K/ps, with its pressure corrected to DFT's, to 45% of their starting temperature, and then to 300 K in a few ps. VASP, in r²SCAN+rVV10 without spin, then relaxed each glass's atoms and volume at 0 K. Springs kept the hot anions from pairing. So fast a quench leaves more disorder than a real glass has, and the composition may really crystallise or unmix.", "cell": "Number 1 of 6. One cell's values scatter about the glass's.", "atoms_in_the_cell": {"Al": 26, "Hf": 3, "O": 60, "Si": 3, "Sr": 9}, "structure": {"method": "A learned potential's quench, last relaxed in r²SCAN+rVV10 by our DFT code.", "cubic_cell_side_angstrom": 10.854, "positions_angstrom": {"Al": [[9.68, 9.58, 0.31], [2.61, 7.77, 5.79], [5.3, 7.56, 5.17], [6.75, 10.02, 5.2], [5.15, 10.79, 10.63], [9.7, 5.53, 4.08], [5.7, 2.86, 10.41], [9.09, 4.14, 1.77], [3.15, 7.59, 8.84], [7.8, 1.3, 0.93], [8.94, 0.79, 5.51], [4.94, 8.3, 0.23], [4.05, 10.26, 5.04], [1.48, 0.83, 5.21], [0.35, 0.88, 8.2], [2.7, 2.74, 3.17], [9.18, 9.69, 7.93], [7.8, 3.38, 4.61], [7.37, 8.45, 9.58], [2.09, 4.68, 9.4], [3.16, 2.97, 0.27], [5.56, 1.25, 2.96], [5.25, 8.86, 7.76], [1.32, 9.83, 9.76], [0.84, 5.1, 1.39], [10.23, 3.8, 9.58]], "Hf": [[10.23, 9.02, 4.89], [3.65, 1.22, 8.26], [5.32, 2.29, 5.66]], "O": [[7.11, 9.02, 7.97], [1.36, 1.46, 6.86], [9.35, 8.06, 1.18], [5.24, 2.45, 7.74], [5.3, 9.56, 6.13], [0.52, 4.72, 8.63], [8.42, 10.19, 4.52], [5.2, 7.4, 1.64], [5.51, 10.56, 3.88], [0.97, 8.22, 5.66], [2.95, 4.51, 3.32], [5.46, 7.13, 6.88], [6.18, 4.41, 9.65], [8.68, 4.48, 9.08], [10.63, 4.68, 2.81], [4.75, 3.52, 0.88], [4.78, 7.81, 9.4], [9.4, 8.44, 6.69], [6.85, 8.16, 4.65], [1.38, 2.27, 4.21], [3.19, 8.44, 7.31], [3.86, 3.81, 5.7], [6.13, 0.71, 1.4], [2.96, 3.17, 9.27], [2.48, 6.01, 5.56], [7.0, 0.88, 5.91], [2.86, 5.94, 8.52], [9.89, 5.5, 5.78], [6.8, 3.84, 6.01], [6.42, 9.31, 10.78], [2.18, 4.67, 0.32], [9.25, 0.45, 7.25], [7.49, 6.71, 9.55], [4.16, 1.96, 3.69], [2.47, 10.53, 4.33], [6.57, 2.46, 3.77], [1.96, 0.51, 9.21], [9.2, 2.51, 5.22], [7.2, 1.95, 10.28], [0.47, 10.1, 0.4], [0.21, 9.16, 2.93], [3.96, 9.73, 0.57], [8.98, 9.12, 9.63], [10.69, 0.14, 5.0], [2.2, 2.26, 1.56], [7.82, 5.0, 0.79], [4.8, 10.44, 8.78], [0.12, 9.94, 8.4], [0.86, 6.86, 1.74], [1.81, 8.17, 9.73], [8.22, 4.7, 3.48], [3.92, 0.84, 6.21], [10.38, 4.31, 0.41], [10.33, 2.16, 9.03], [3.77, 8.36, 4.6], [8.81, 2.43, 1.81], [9.7, 7.24, 3.62], [4.91, 5.92, 4.47], [4.45, 1.55, 10.29], [8.74, 10.73, 1.17]], "Si": [[3.54, 5.08, 4.73], [7.57, 5.18, 10.05], [10.5, 7.78, 2.27]], "Sr": [[0.3, 7.1, 7.79], [0.63, 3.72, 6.11], [0.04, 1.03, 2.25], [4.86, 4.92, 7.68], [7.16, 8.99, 2.36], [2.65, 8.87, 2.39], [7.81, 6.59, 6.69], [5.72, 5.17, 2.28], [7.8, 2.32, 7.94]]}}, "density": {"method": "The volume that VASP's r²SCAN+rVV10 gave after the learned potential's quench.", "known_error": "It was 4% from the measured density (root mean square) in 45 oxide glasses and dense films.", "g_per_cm3": 3.99}, "thermal_conductivity": {"method": "Calculated by the harmonic theory of Allen and Feldman, in r²SCAN+rVV10 without spin, by our plane-wave PAW DFT code. That relaxed the cell's atoms again at its volume, to 0.003 eV/Å, and found its force constants by perturbation theory, at 500 eV and Γ. They were interpolated to 4×4×4 wavevectors, with the long-ranged forces of the Born charges. A mode's diffusivity sums its couplings to the others by the heat flux, and we gave that sum's delta function a Gaussian's standard deviation of 1.3 meV, which is four spacings of the lower half of the modes. The modes have Bose–Einstein statistics, and the structure is frozen at every temperature. Anharmonicity, the long free paths of sound waves, any electrons' heat and a film's interfaces are left out.", "known_error": "It usually reads low, and it failed its check on films. For about 55 bulk oxide glasses at room temperature, it gave a median 0.8 of the measured value, and 0.65 to 1.1 for eight in ten. About a quarter of those were measured as diffusivities, which we multiplied by our own heat capacities. For 19 oxide and nitride films the median was 0.8 too, but that range was 0.5 to 1.6, and it predicted the changes between one laboratory's films no better than assuming none. In–Zn and In–Ga–Zn oxides read 0.45 to 0.75, and no oxide of Hf or Zr could be checked. Other temperatures are nearly unchecked, and the cold values can be much lower still, as Si₃N₄'s was at 100 K.", "at_300_k_w_per_m_k": 0.902, "along_x_y_and_z_at_300_k_w_per_m_k": [0.957, 0.969, 0.781], "by_temperature_w_per_m_k": {"100 K": 0.419, "150 K": 0.603, "200 K": 0.736, "250 K": 0.832, "300 K": 0.902, "400 K": 0.992, "500 K": 1.04, "600 K": 1.08}}, "dielectric_response": {"method": "Perturbation theory in r²SCAN+rVV10 by our DFT code, on a shifted 2×2×2 mesh, with the ions' part from the harmonic modes at Γ. One soft mode can dominate that part in a cell.", "known_error": "These weren't themselves checked against measurements. In 356 oxide cells both constants were a median 2% above those of a method in VASP, whose static constant erred by about 25% against measured oxides. That one was 1.6 to 1.8 times too high for five of nine films with much La or Zr, and only 0.4 to 0.6 of the four highest measured constants, those of Nb₂O₅, SrTa₂O₆, LaLuO₃ and a bismuth borate.", "electronic_dielectric_constant": 2.92, "static_dielectric_constant": 11.0, "mean_born_charges_e": {"Al": 2.66, "Hf": 4.52, "O": -1.9, "Si": 3.05, "Sr": 2.48}}, "run_times": ["r²SCAN+rVV10 relaxation, perturbation theory with a field and Allen–Feldman sums in our DFT code (101 atoms): 489 s on 16 vCPUs (AMD EPYC)."]}